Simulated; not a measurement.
{"formula": "VWIrPt", "space_group": "Pmmm", "property": "plasma frequency and Fermi velocity", "method": {"name": "r²SCAN", "program": "The DFT code and BoltzTraP2 26.3.1", "known_error": "In our tests on 28 metals, its plasma frequencies missed the measured ones by 13% in the median and were mostly too high, most of all in the magnets Fe and FeSn, at 1.7 and 2.6 times the measured."}, "notes": ["BoltzTraP2 interpolated the bands from 559 irreducible k-points. The sums over the Fermi surface are at 300 K, without spin–orbit coupling. The plasma frequency is Drude's, unscreened. All electrons are taken to have one mean free path λ, which isn't calculated. Correlations that make electrons heavier are left out."], "values": {"plasma_frequency_eV": 6.08, "rms_fermi_velocity_1e5_m_per_s": 6.44, "resistivity_times_mean_free_path_1e-16_ohm_m2": 9.04, "lowest_plasma_frequency_eV": 5.96, "highest_plasma_frequency_eV": 6.18, "resistivity_times_mean_free_path_along_best_axis_1e-16_ohm_m2": 8.48, "resistivity_times_mean_free_path_along_worst_axis_1e-16_ohm_m2": 9.98}, "structure": {"cell": {"a": 3.818, "b": 3.867, "c": 3.907}, "sites": [["V", "1a", 0, 0, 0], ["W", "1f", 0.5, 0.5, 0], ["Ir", "1g", 0, 0.5, 0.5], ["Pt", "1d", 0.5, 0, 0.5]], "relaxed_in": "r²SCAN", "starting_structure": "a calculated one from the Alexandria database"}, "ground_state": {"method": "r²SCAN", "program": "dft", "energy_above_hull_meV_per_atom": 61, "magnetic_order": "none"}, "notes_on_the_results": {"notes": ["The plasma frequency is 6.18 eV along b, 6.09 along a and 5.96 along c, with a root mean square of 6.08. On their own k-mesh, these sums have 0.49 states per eV and atom at the Fermi level.", "The resistivity times λ is 8.48 × 10⁻¹⁶ Ω m² along b, 8.79 along a and 9.98 along c, with a harmonic mean of 9.04."]}, "run_times": {"this_property": ["r²SCAN single point with band energies, 3 runs (4 atoms, 686 k-points): from 11 s (bands at 221 k-points) to 15 s (bands at 320 k-points) on 4 vCPUs (AMD EPYC), summing to 40 s.", "BoltzTraP2, band interpolation and Boltzmann transport, 2 runs (4 atoms, 6 bands): 15 s (221 irreducible k-points) and 16 s (559 irreducible k-points) on 4 vCPUs (Intel Xeon).", "Together these used 4.7 vCPU-minutes."]}}